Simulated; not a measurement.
{"formula": "Sr2NpHfO6", "space_group": "C2/m", "property": "Mössbauer parameters", "of": {"nucleus": "237Np"}, "method": {"name": "r²SCAN", "program": "dft", "known_error": "In our tests its isomer shifts missed 6 measured ones by 6 mm/s on average, of a range of 92."}, "notes": ["The parameters are for atoms at rest. They are calculated with harder PAW data than usual. Velocities are for the γ ray of 59.54 keV. They are calculated without the U, on the structure and in the magnetic order that r²SCAN+U gave. The coupling is eQVzz, for the ground level's tabulated quadrupole moment Q of +3886 mb (Stone, IAEA, INDC(NDS)-0833, 2021).", "The isomer shift is against NpAl₂, from the density at the nucleus by a straight line that is fitted to the measured shifts of 6 sites. So few sites, of which only one is in a metal, make the known error itself unsure. The one of Np(VI) was missed by 16 mm/s when it was left out of the fit. We haven't compared this nucleus's calculated couplings with measured ones.", "Spin–orbit coupling is left out, which can move the gradients at and beside Np and Hf. In our tests it moved some heavy elements' by next to nothing, and Bi's in Bi₂Se₃ by over half.", "The gradients are those of the magnetic state, whose order, uneven filling of the orbitals or slight distortion can give a site a gradient or an asymmetry that the structure's symmetry forbids.", "The remaining notes are on the crystal's structure and ground state.", "The ground state's moments on neptunium are the spins alone, without the orbital moments that spin–orbit coupling brings. The real moments on neptunium, and their order, may be quite different, or they may vanish.", "With spin–orbit coupling a gap in r²SCAN+U is usually too narrow, so it needn't be nearer the real one than the gap without.", "r²SCAN+U can choose the wrong magnetic order, or give one to a crystal that really has none."], "caution": "The crystal's structure or ground state is in some doubt; see the notes after the results.", "structure": {"cell": {"a": 10.212, "b": 5.956, "c": 5.968, "beta": 125.04}, "sites": [["Sr", "4i", 0.2483, 0, 0.7315], ["Np", "2a", 0, 0, 0], ["Hf", "2d", 0, 0.5, 0.5], ["O", "4i", 0.2598, 0, 0.1611], ["O", "8j", 0.0559, 0.2567, 0.3161]], "relaxed_in": "r²SCAN+U (U = 1 eV on Np)", "starting_structure": "a calculated one from the Open Quantum Materials Database"}, "values": {"sites": {"Np": {"isomer_shift_mm_per_s": -11, "quadrupole_coupling_mm_per_s": null}}}, "ground_state": {"method": "r²SCAN+U", "program": "dft", "energy_above_hull_meV_per_atom": 30, "magnetic_order": "antiferromagnetic"}, "notes_on_the_results": {"notes": ["At Np the calculation gives a quadrupole coupling eQVzz of −34.27 mm/s, from Vzz = −17.5 at 47° to its shortest bond (to O) and η = 0.33, with Vzz in 10²¹ V/m².", "No quadrupole coupling is given as a value, since the f shell may be partly filled, and this calculation can't be relied on for which of its orbitals are filled.", "No hyperfine field is given, since at Np it usually comes mostly from the 5f electrons' orbital moment, which needs spin–orbit coupling.", "The remaining notes are on the crystal's structure and ground state.", "The electrons with a U may settle in several states, and this is the lowest that a search found in this cell."]}, "run_times": {"this_property": ["r²SCAN single point (20 atoms, 32 k-points, spin-polarised): 93 s on 4 vCPUs (Intel Xeon).", "r²SCAN single point (20 atoms, 147 k-points, spin-polarised): 54 s on 16 vCPUs (Intel Xeon).", "r²SCAN single point with electric field gradients (20 atoms, 147 k-points, spin-polarised, 800 eV cutoff): 90 s on 16 vCPUs (Intel Xeon).", "Together these used 45 vCPU-minutes."]}}